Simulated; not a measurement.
{"formula": "CaIn2Sn", "space_group": "P4/mmm", "property": "relaxed structure and formation energy", "method": {"name": "r²SCAN", "program": "dft", "known_error": "On alloys and other crystals with few anions or none in our tests, it missed measured formation enthalpies by 0.05 eV per atom and volumes by 1.5% on average. Its competing phases and elements may have used any of our builds. Put on one zero, their energies agreed within 0.13 meV per atom in nine of ten, but about one magnetic run in fifty ended in another state."}, "notes": ["A learned potential took the relaxation's first steps, and DFT finished it. No distortion of lower symmetry was looked for, except any that an order of spins or orbitals brings, so the crystal may be unstable against one.", "The values with spin–orbit coupling rest on a further run, with no atom moved. All the others leave it out.", "The hull is built from a list of measured and predicted phases of these elements, in the same method. Most of those were relaxed by a learned potential and then loosely by DFT, which in a few left the potential's cell as it was.", "The states at the Fermi level are averaged over about 0.1 eV.", "The formation energy is relative to fcc Ca, tetragonal In and grey Sn.", "Our list of phases has no other structure of this formula, so none was compared.", "r²SCAN puts grey tin, the reference for Sn, about 0.1 eV per atom too far below white tin, the metal (against the real difference in Mehl et al., arXiv:2010.07168). So a metal's formation energy can be about 0.1 eV too high for each Sn atom, as our fit to measured intermetallics also finds, with a wide scatter. That changes its energy above the hull only where elemental Sn is a competing phase."], "values": {"formation_energy_eV_per_atom": -0.406, "energy_above_hull_meV_per_atom": 39, "cohesive_energy_eV_per_atom": 2.94, "band_gap_eV": 0.0, "states_at_fermi_level_per_eV_per_atom": 0.44, "unenhanced_sommerfeld_coefficient_mJ_per_K2_per_mol_of_atoms": 1.03, "density_g_per_cm3": 6.19, "volume_Å3_per_atom": 26.07, "magnetic_order": "none", "formation_energy_with_spin_orbit_eV_per_atom": -0.408, "band_gap_with_spin_orbit_eV": 0.0, "states_at_fermi_level_with_spin_orbit_per_eV_per_atom": 0.44, "dimensions_of_bonding": 3, "is_polar": false, "nearest_neighbours_Å": {"Ca–Sn": 3.27, "In–In": 3.27}, "neighbours": {"Ca": "4 Sn at 3.27 Å and 8 In at 3.36 Å [cuboctahedron]", "In": "4 In at 3.27 Å, 4 Ca at 3.36 Å and 4 Sn at 3.36 Å [cuboctahedron]", "Sn": "4 Ca at 3.27 Å and 8 In at 3.36 Å [cuboctahedron]"}, "lowest_mixture_of_other_formulas": [{"formula": "CaIn2", "space_group": "P6_3/mmc", "share_of_atoms": 0.75, "formation_energy_eV_per_atom": -0.594, "structure_is_from": "the Materials Project"}, {"formula": "Sn", "share_of_atoms": 0.25}], "energy_above_that_mixture_meV_per_atom": 39}, "structure": {"cell": {"a": 4.626, "c": 4.872}, "sites": [["Ca", "1a", 0, 0, 0], ["In", "2e", 0, 0.5, 0.5], ["Sn", "1c", 0.5, 0.5, 0]], "relaxed_in": "r²SCAN", "before_relaxation": {"source": "a calculated one from the Alexandria database", "space_group": "P4/mmm", "cell": {"a": 4.673, "c": 4.856}, "sites": [["Ca", "1a", 0, 0, 0], ["In", "2e", 0, 0.5, 0.5], ["Sn", "1c", 0.5, 0.5, 0]]}}, "notes_on_the_results": {"notes": ["The relaxed crystal is itself among the listed phases, one from Alexandria.", "No lower state came from starting with parallel or opposed spins."]}, "run_times": {"relaxation_and_ground_state": ["The learned potential PET-MAD, first guess at the structure, which DFT may not use (4 atoms): 12 s on 4 vCPUs (AMD EPYC).", "r²SCAN single point, 12 runs: from 5 s (4 atoms, 384 k-points, light settings) to 18 s (8 atoms, 192 k-points, spin-polarised, light settings) on 4 vCPUs (AMD EPYC), summing to 1.9 min.", "r²SCAN relaxation (4 atoms, 360 k-points, 5 steps): 11 s on 4 vCPUs (AMD EPYC).", "r²SCAN relaxation (4 atoms, 2,016 k-points, 5 steps): 10 s on 16 vCPUs (AMD EPYC).", "r²SCAN single point with band energies (4 atoms, 400 k-points, bands at 207 k-points): 13 s on 4 vCPUs (AMD EPYC).", "r²SCAN single point with density of states (4 atoms, 1,372 k-points): 16 s on 4 vCPUs (AMD EPYC).", "r²SCAN+SOC single point with density of states (4 atoms, 1,372 k-points): 15 s on 16 vCPUs (AMD EPYC).", "Together these used 18 vCPU-minutes."]}}